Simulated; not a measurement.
{"formula": "Zr3Pd4Si4", "space_group": "Immm", "property": "relaxed structure and formation energy", "method": {"name": "r²SCAN", "program": "dft", "known_error": "On alloys and other crystals with few anions or none in our tests, it missed measured formation enthalpies by 0.05 eV per atom and volumes by 1.5% on average. Its competing phases and elements may have used any of our builds. Put on one zero, their energies agreed within 0.13 meV per atom in nine of ten, but about one magnetic run in fifty ended in another state."}, "notes": ["A learned potential took the relaxation's first steps, and DFT finished it. No distortion of lower symmetry was looked for, except any that an order of spins or orbitals brings, so the crystal may be unstable against one.", "The hull is built from a list of measured and predicted phases of these elements, in the same method. Most of those were relaxed by a learned potential and then loosely by DFT, which in a few left the potential's cell as it was.", "In our tests the cohesive energies of 22 transition metals missed by 0.4 eV per atom on average, and a compound carries its elements' errors in proportion.", "The states at the Fermi level are averaged over about 0.1 eV.", "A label such as Zr1 counts that element's sites, in the structure's order.", "The formation energy is relative to ω-Zr (lower in r²SCAN than its usual form), fcc Pd (ferromagnetic in r²SCAN, unlike the real metal; the moments lower that metal by about 10 meV per Pd atom) and diamond Si.", "Our list of phases has no other structure of this formula, so none was compared."], "values": {"formation_energy_eV_per_atom": -0.937, "energy_above_hull_meV_per_atom": 9, "cohesive_energy_eV_per_atom": 5.68, "band_gap_eV": 0.0, "states_at_fermi_level_per_eV_per_atom": 0.18, "unenhanced_sommerfeld_coefficient_mJ_per_K2_per_mol_of_atoms": 0.42, "density_g_per_cm3": 7.59, "volume_Å3_per_atom": 16.14, "magnetic_order": "none", "dimensions_of_bonding": 3, "is_polar": false, "nearest_neighbours_Å": {"Pd–Si": 2.4, "Zr–Si": 2.81}, "neighbours": {"Zr1": "6 Si (2 at 2.81 and 4 at 2.92 Å), 8 Pd at 3.33 Å and 4 Zr at 3.75 Å", "Zr2": "6 Si (4 at 2.85 and 2 at 2.94 Å), 6 Pd (4 at 2.92 and 2 at 3.01 Å) and 3 Zr (1 at 3.20 and 2 at 3.75 Å) [2 more Si at 3.60 Å]", "Pd": "4 Si (1 at 2.40, 2 at 2.48 and 1 at 2.49 Å), 3 Pd (1 at 2.76 and 2 at 2.89 Å) and 5 Zr (2 at 2.92, 1 at 3.01 and 2 at 3.33 Å)", "Si1": "2 Pd at 2.40 Å, 1 Si at 2.52 Å and 6 Zr (4 at 2.85 and 2 at 2.92 Å)", "Si2": "6 Pd (4 at 2.48 and 2 at 2.49 Å) and 3 Zr (1 at 2.81 and 2 at 2.94 Å)"}, "lowest_mixture_of_other_formulas": [{"formula": "ZrPdSi", "space_group": "Pnma", "share_of_atoms": 0.818, "formation_energy_eV_per_atom": -1.042, "structure_is_from": "the Materials Project"}, {"formula": "Pd2Si", "space_group": "P-62m", "share_of_atoms": 0.136, "formation_energy_eV_per_atom": -0.683, "structure_is_from": "the Materials Project"}, {"formula": "Si", "share_of_atoms": 0.045}], "energy_above_that_mixture_meV_per_atom": 9}, "structure": {"cell": {"a": 3.991, "b": 6.781, "c": 13.123}, "sites": [["Zr", "2a", 0, 0, 0], ["Zr", "4j", 0.5, 0, 0.3781], ["Pd", "8l", 0, 0.2967, 0.326], ["Si", "4h", 0, 0.1856, 0.5], ["Si", "4i", 0, 0, 0.2139]], "relaxed_in": "r²SCAN", "before_relaxation": {"source": "a calculated one from the Alexandria database", "space_group": "Immm", "cell": {"a": 4.01, "b": 6.823, "c": 13.201}, "sites": [["Zr", "2a", 0, 0, 0], ["Zr", "4j", 0.5, 0, 0.3789], ["Pd", "8l", 0, 0.2972, 0.3265], ["Si", "4h", 0, 0.1854, 0.5], ["Si", "4i", 0, 0, 0.2145]]}}, "notes_on_the_results": {"notes": ["The relaxed crystal is itself among the listed phases, one from Alexandria.", "No lower state came from starting with parallel spins.", "It has no gap, as the valence and conduction bands overlap, by at least 0.32 eV."]}, "run_times": {"relaxation_and_ground_state": ["The learned potential PET-MAD, first guess at the structure, which DFT may not use (11 atoms): 12 s on 4 vCPUs (Intel Xeon).", "r²SCAN single point, 5 runs (11 atoms): from 15 s (192 k-points, spin-polarised, light settings) to 27 s (540 k-points) on 4 vCPUs, summing to 1.8 min.", "r²SCAN relaxation (11 atoms, 240 k-points, 6 steps): 23 s on 4 vCPUs (Intel Xeon 6975P-C).", "r²SCAN single point with band energies, 4 runs (11 atoms, 240 k-points): from 9 s (bands at 25 k-points) to 64 s (bands at 768 k-points) on 4 vCPUs, summing to 1.8 min.", "Together these used 17 vCPU-minutes."]}}